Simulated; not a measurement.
{"formula": "BaMn2As2", "space_group": "I4/mmm", "property": "the elastic constants, and the bulk, shear and Young's moduli, in a hybrid", "method": {"name": "small strains in a hybrid, starting from the crystal as relaxed in r²SCANh", "program": "dft", "run_in": "r²SCANh", "as_run": ["The DFT code strained the relaxed crystal in r²SCANh. Its stresses aren't corrected for its coarse k-mesh, since we make no such correction for a magnetic insulator."], "in_general": "The crystal is strained slightly along each independent direction, in the hybrid that relaxed it and its own magnetic order. Each cell's atoms are relaxed on a coarse k-mesh, and r²SCAN's change of stress on a fine one corrects for that, except in a magnetic or correlated insulator, or where a strain nearly closes r²SCAN's gap. The moduli are Hill's means at 0 K. The DFT code relaxes the crystal and each strained cell's atoms, and gives the stresses. Our own scripts combine them and fit the constants."}, "notes": ["The DFT code strained the relaxed crystal in r²SCANh. Its stresses aren't corrected for its coarse k-mesh, since we make no such correction for a magnetic insulator."], "structure": {"cell": {"a": 4.199, "c": 13.562}, "sites": [["Ba", "2a", 0, 0, 0], ["Mn", "4d", 0, 0.5, 0.25], ["As", "4e", 0, 0, 0.3605]], "relaxed_in": "r²SCANh", "starting_structure": "a calculated one from the Materials Project"}, "values": {"bulk_modulus_in_GPa": 50, "shear_modulus_in_GPa": 29, "Young's_modulus_in_GPa": 72}, "notes_on_the_results": {"notes": ["Elastic constants in GPa (atoms relaxed under strains of about 1%, x along a and y in the plane of a and b): C₁₁ = 112, C₁₂ = 13.2, C₁₃ = 28.7, C₃₃ = 81.3, C₄₄ = 20.6, C₆₆ = 31.8.", "A polycrystal, by Hill's mean: bulk modulus 49.5 GPa, shear modulus 28.8 GPa, Young's modulus 72.3 GPa, Poisson's ratio 0.26."]}, "run_times": {"this_calculation": ["r²SCANh relaxation in a fixed cell for the elastic constants, 5 runs (5 atoms, 64 k-points, spin-polarised): from 18 s (2 steps) to 44 s (3 steps) on 16 vCPUs, summing to 2.3 min."]}}